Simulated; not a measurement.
{"formula": "La2CoGeO6", "space_group": "R-3", "property": "refractive index and optical absorption", "method": {"name": "r²SCAN+U by independent particles, moved to HSE06's gap, without excitons, local fields, phonons or spin–orbit coupling", "program": "dft", "known_error": "We have no test on magnets, and in our tests on 54 other crystals with direct gaps over 1.2 eV, it missed the refractive index measured below the gap by 3% on average."}, "notes": ["In a magnet one shift for all transitions is crude, and those within an ion's own shell, which colour many such crystals, are missing. r²SCAN+U misplaces the f levels of La, so the transitions from or to them are unreliable.", "The onsets share the error of HSE06's gap. In our tests on 44 magnetic insulators of 3d metals, HSE06 missed the measured gap, mostly an edge of absorption, by 0.7 eV on average, and was usually too wide.", "The remaining notes are on the crystal's structure and ground state.", "In our tests on oxides, the gap in r²SCAN with a U missed measured ones by 0.5 eV on average, and was about as often too wide as too narrow.", "r²SCAN+U can choose the wrong magnetic order, or give one to a crystal that really has none."], "caution": "Some of these results are doubtful; see the notes after them.", "values": {"refractive_index_at_long_wavelengths": 2.08, "electronic_permittivity": 4.33, "refractive_index_at_589_nm": 2.12, "refractive_index_at_589_nm_by_polarisation": {"across c": 2.14, "along c": 2.08}, "birefringence_at_long_wavelengths": 0.05, "birefringence_at_589_nm": 0.053, "abbe_number": 39, "onset_of_direct_absorption_at_1_per_μm_eV": 4.91, "onset_above_band_gap_eV": 0.59, "onset_of_direct_absorption_at_10_per_μm_eV": 5.53, "direct_absorption_at_589_nm_per_μm": 0, "efficiency_of_an_ideal_solar_cell_0.5_μm_thick_by_direct_absorption_percent": 0.0}, "structure": {"cell": {"a": 5.563, "c": 13.357}, "sites": [["La", "6c", 0, 0, 0.2515], ["Co", "3a", 0, 0, 0], ["Ge", "3b", 0, 0, 0.5], ["O", "18f", 0.0189, 0.4431, 0.2474]], "relaxed_in": "r²SCAN+U (U = 2.3 eV on Co)", "starting_structure": "a calculated one from the Alexandria database"}, "ground_state": {"method": "r²SCAN+U", "program": "dft", "energy_above_hull_meV_per_atom": 0, "magnetic_order": "antiferromagnetic"}, "notes_on_the_results": {"notes": ["Every transition is moved up by 1.08 eV, which makes the least direct gap 4.35 eV, as in HSE06. The band gap in HSE06 is 4.33 eV, and without phonons nothing is absorbed between the two.", "The transition across r²SCAN+U's least direct gap is forbidden or nearly so: its Kane energy 2|p|²/m is under 0.01 eV. The first transition at that point whose mean Kane energy is 1 eV or more lies 1.83 eV higher.", "Direct absorption that is under 1 per μm, but can still matter in a thick piece, begins at the least direct gap of 4.35 eV.", "Some polarisation reaches 1 per μm at 4.50 eV, but from 4.66 to 4.89 eV none does, and only at 5.31 eV do they all. By axis, it is first reached at 4.58 eV across c and 4.90 eV along c. In between, the strongest absorption falls back to 0.27 per μm, at 4.74 eV.", "Up to 11 eV, the mean ε₂, smoothed by 0.1 eV, has peaks of 2.1 at 6.0 eV, 6.6 at 9.1 eV and 6.2 at 10.4 eV.", "The order of its spins splits polarisations that the given structure makes alike, so the spread of the onsets is unsure, and the birefringence may owe something to that order.", "A weaker band lies below the main absorption, and the onset at 1 per μm may be either's."]}, "run_times": {"this_property": ["HSE06 single point with band energies (20 atoms, 24 k-points, bands at 5 k-points, spin-polarised): 53 s on 16 vCPUs (AMD EPYC).", "r²SCAN+U single point with independent-particle optics (20 atoms, 200 k-points, 202 bands, k·p interpolation between the k-points, spin-polarised): 2.9 min on 16 vCPUs (AMD EPYC).", "r²SCAN+U single point with independent-particle optics (20 atoms, 200 k-points, 1 k-point for the optics, 89 empty bands, spin-polarised): 94 s on 16 vCPUs (AMD EPYC).", "Together these used 86 vCPU-minutes."]}}